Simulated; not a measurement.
{"formula": "U3Si2", "space_group": "P4/mbm", "property": "magnetic ordering temperature, exchange couplings and magnons", "method": {"name": "r²SCAN linear response, with a classical Monte Carlo", "program": "The DFT code and UppASD 6.0.2"}, "notes": ["The spins are turned slightly, with all the electrons free to relax, and the energy is mapped on E = −Σ J e·e over pairs of unit vectors, so a positive J favours parallel spins.", "The response is on a k-mesh of 250 points, with 212 empty bands and a smearing of 0.1 eV.", "The Curie–Weiss temperature is much rougher than an ordering temperature, and can have the wrong sign where couplings compete.", "An element's sites are numbered as they come in the structure.", "The remaining notes are on the crystal's structure and ground state.", "A partly filled 5f shell has several states in r²SCAN, and a calculation can end in one that is up to 0.1 eV per atom above the lowest, with another gap and another ranking of the magnetic orders. In our tests, r²SCAN's volumes for metals with moments on uranium ran from 4% too small to 7% too large.", "DFT can miss strong correlation in the 5f bands of uranium, so the real states at the Fermi level may be quite different.", "r²SCAN can give a metal moments that are too large, or that the real one lacks, and can choose the wrong order."], "caution": "Some of these results are doubtful; see the notes after them.", "values": {"neel_temperature_K": null}, "structure": {"cell": {"a": 7.422, "c": 3.973}, "sites": [["U", "2a", 0, 0, 0], ["U", "4h", 0.1814, 0.6814, 0.5], ["Si", "4g", 0.3858, 0.8858, 0]], "relaxed_in": "r²SCAN", "starting_structure": "a calculated one from the Materials Project"}, "measured": ["Measurements find no magnetic order, down to 2 K, by heat capacity and resistivity, on a polycrystal (Antonio et al., arXiv:1807.01757, 2018)."], "ground_state": {"method": "r²SCAN", "program": "dft", "energy_above_hull_meV_per_atom": 96, "magnetic_order": "antiferromagnetic"}, "notes_on_the_results": {"notes": ["Because of the f moments of U, none of the figures below is given as a value.", "In this calculation it is a metal. Its spins are U1 2.58 and U2 2.55 μB, with what they induce around them. Spin–orbit coupling is left out, and the functional describes the f moments of U badly, so what follows may be far from the truth.", "The chief couplings in meV, each with the first atom's number of such neighbours and how their spins lie: U1–U2 +17.7 (4 at 3.37 Å, parallel), +3.4 (4 at 3.37 Å, opposed); U2–U2 +16.7 (1 at 3.81 Å, parallel), −11.5 (4 at 3.85 Å, opposed), −14.2 (2 at 3.97 Å, opposed), +5.0 (4 at 5.53 Å, parallel), +1.9 (4 at 5.53 Å, parallel); U1–U1 −8.7 (2 at 3.97 Å, opposed).", "All of one atom's couplings add up to: U1 +115, U2 +165 meV. In such a sum each counts as positive where it favours this order. The model fades them out between 7 and 14 Å, and each sum is of the faded ones, though the chief couplings are given whole. Pairs that the crystal's symmetry relates have different couplings in this order, which no Heisenberg model on a rigid lattice would give. The couplings are therefore averaged for all but the magnons, and then add up to: U1 +50.6, U2 +132 meV. In the model, parallel spins lie 39 meV per spin above this order, with the structure held.", "This order isn't quite stable in the model, but cooling it in UppASD finds nothing that is lower by a thousandth of its energy.", "In a classical Monte Carlo (UppASD) it orders at 408 K, against 512 K in mean field. The Curie–Weiss temperature is +108 K.", "Magnons, by UppASD's linear spin-wave theory without anisotropy: their band is 155 meV wide, and long waves travel at 32 km/s in the fastest direction and 27 in the slowest. The higher magnons would be broadened by the electrons' spin flips.", "The remaining notes are on the crystal's structure and ground state.", "The ground state's moments on uranium are the spins alone, without the orbital moments that spin–orbit coupling brings. The real moments on uranium, and their order, may be quite different, and in many such metals they vanish.", "Against the structure on which the magnetic orders were first compared, the lowest one's relaxation strains the crystal by up to 2.1% and shifts atoms by up to 0.05 Å."]}, "run_times": {"this_property": ["r²SCAN single point (20 atoms, 36 k-points, spin-polarised, light settings): 4.2 min on 4 vCPUs (AMD EPYC).", "r²SCAN single point with exchange couplings (20 atoms, 250 k-points, spin-polarised): 74 min on 16 vCPUs (AMD EPYC).", "UppASD, classical Heisenberg Monte Carlo temperature scan with the model's ground state and spin waves (12 spins and 1,836 couplings per cell, supercells of some thousands of spins): 31 s on 16 vCPUs (Intel Xeon).", "Together these used 20 vCPU-hours."]}}